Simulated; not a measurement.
{"formula": "VOF3", "space_group": "P2_1/c", "property": "lattice thermal conductivity", "of": {"temperature_K": 300}, "method": {"name": "the phonons' Boltzmann equation with three-phonon, four-phonon and isotope scattering, and wave-like tunnelling between branches, on forces from r²SCAN+rVV10", "program": "The DFT code, phono3py 4.13 and FourPhonon 1.3, with our own scripts for the force constants", "known_error": "In our test of r²SCAN+rVV10 near 300 K on 14 crystals of layers or chains, and none of molecules, it was typically a factor of 1.4 from the measured value, and mostly too high."}, "notes": ["The crystal is taken as perfectly ordered, and any mixing of its elements on one kind of site, as in a solid solution, would usually lower the conductivity, and greatly if their masses differ widely.", "The conductivity is a mean over directions, for the perfect lattice as it is at 0 K, whether or not that survives to this temperature.", "The force constants were fitted to the forces in 70 randomly displaced supercells, with Born charges found by perturbation theory with r²SCAN.", "The strongest bonds set the cubic forces' share, which says little of a loosely held atom.", "The carriers' medians are weighted by the heat that each mode carries, and that of the free path needn't be the product of the other two. These medians follow whichever modes still carry the heat, so more scattering can raise them.", "Branches are counted from the lowest at each wavevector.", "The phonons' mesh has 363 wavevectors, and a listed mode's share of the heat is that of all its equivalent wavevectors together. The modes nearest Γ also stand for the longer waves that the mesh misses, so their shares, and those of the lowest frequencies, depend on the mesh.", "Tunnelling between branches is in the conductivity, and is left out of the shares of the heat and of the medians.", "An element's sites are numbered in the order in which the structure lists them.", "Wavevectors q are in the reciprocal axes of the conventional cell.", "The remaining notes are on the crystal's structure and ground state.", "A crystal with this formula and space group has been made, but this one began from another, predicted structure, and needn't have the same arrangement of atoms.", "In our tests on thirteen oxides of pentavalent V, the gap in r²SCAN was from 13% narrower than the measured one to 30% wider, and more often wider."], "caution": "Some of these results are doubtful; see the notes after them.", "structure": {"cell": {"a": 4.445, "b": 4.615, "c": 12.295, "beta": 111.15}, "sites": [["V", "4e", 0.1979, 0.2038, 0.1772], ["O", "4e", 0.4583, 0.5513, 0.694], ["F", "4e", 0.067, 0.0791, 0.2975], ["F", "4e", 0.1521, 0.578, 0.4256], ["F", "4e", 0.2897, 0.0632, 0.584]], "relaxed_in": "r²SCAN+rVV10", "starting_structure": "a calculated one from the Materials Project"}, "values": {"conductivity_W_per_m_K": 2.3, "conductivity_by_axis_W_per_m_K": {"a": 3.3, "b": null, "c": null}, "principal_conductivities_W_per_m_K": [null, null, 3.3], "isotopically_pure_conductivity_W_per_m_K": 2.3, "conductivity_in_100_nm_grains_W_per_m_K": 2.1, "frequency_below_which_heat_is_carried_in_100_nm_grains_cm-1": {"50%": 72, "90%": 255}, "percent_of_heat_by_the_lowest_three_branches_in_100_nm_grains": 52, "lattice_thermal_diffusivity_mm2_per_s": 0.87, "isochoric_heat_capacity_MJ_per_m3_K": 2.66, "heat_carriers": {"median_free_path_nm": 7.3, "median_speed_km_per_s": 2.3, "median_lifetime_ps": 2.7, "percent_of_heat_capacity_that_carries_half_the_heat": 3.1}, "frequency_below_which_heat_is_carried_cm-1": {"50%": 69, "90%": 239}, "percent_of_heat_by_frequency_cm-1": {"0 to 50": 31, "50 to 100": 43, "100 to 150": 8, "150 to 200": 4, "200 to 250": 3, "250 to 300": 2, "300 to 350": 2, "350 to 400": 1, "over 400": 5}, "percent_of_heat_by_branch": {"1": 20, "2": 19, "3": 16, "4": 9, "5": 9, "6": 7, "7 to 60": 21}, "modes_that_carry_the_most_heat": [{"branch": 2, "at": "q = (1/11, 1/11, 0)", "equivalent_wavevectors": 4, "frequency_cm-1": 30, "speed_km_per_s": 3.1, "lifetime_ps": 13, "percent_of_heat": 1.7}, {"branch": 3, "at": "q = (1/11, 0, 0)", "equivalent_wavevectors": 2, "frequency_cm-1": 32, "speed_km_per_s": 4.4, "lifetime_ps": 8.4, "percent_of_heat": 1.4}, {"branch": 2, "at": "q = (1/11, 0, 0)", "equivalent_wavevectors": 2, "frequency_cm-1": 24, "speed_km_per_s": 3.4, "lifetime_ps": 13, "percent_of_heat": 1.3}, {"branch": 3, "at": "q = (1/11, 0, −1/3)", "equivalent_wavevectors": 2, "frequency_cm-1": 33, "speed_km_per_s": 4.0, "lifetime_ps": 6.3, "percent_of_heat": 1.1}, {"branch": 2, "at": "q = (1/11, 1/11, −1/3)", "equivalent_wavevectors": 4, "frequency_cm-1": 31, "speed_km_per_s": 2.7, "lifetime_ps": 8.2, "percent_of_heat": 1.0}, {"branch": 3, "at": "q = (0, 1/11, 0)", "equivalent_wavevectors": 2, "frequency_cm-1": 32, "speed_km_per_s": 5.0, "lifetime_ps": 5.4, "percent_of_heat": 1.0}, {"branch": 3, "at": "q = (1/11, 1/11, 0)", "equivalent_wavevectors": 4, "frequency_cm-1": 46, "speed_km_per_s": 4.5, "lifetime_ps": 3.4, "percent_of_heat": 1.0}, {"branch": 2, "at": "q = (1/11, 0, −1/3)", "equivalent_wavevectors": 2, "frequency_cm-1": 22, "speed_km_per_s": 2.2, "lifetime_ps": 16, "percent_of_heat": 0.8}], "heat_capacity_weighted_anharmonic_linewidth_percent_of_frequency": 3.2, "cubic_forces_at_classical_thermal_displacements_percent_of_harmonic": 15, "four_phonon_percent_of_heat_carrying_phonons_scattering": 13, "tunnelling_percent_of_conductivity": 13}, "ground_state": {"method": "r²SCAN+rVV10", "program": "dft", "energy_above_hull_meV_per_atom": 33, "magnetic_order": "none"}, "notes_on_the_results": {"notes": ["The direction of the lowest principal value lies 1° from the normal to a and b.", "The lowest value by direction isn't settled, since much of it is tunnelling between modes, which this method overestimates across weakly bound layers or chains. So only the highest counts as a value.", "The conductivity would be 16% higher without four-phonon scattering, and 3% lower in the relaxation-time approximation.", "Our own correction for the longest sound waves, which phono3py's mesh samples poorly, gives 7% of the conductivity.", "The grains' walls are taken to scatter every phonon. The conductivity in grains includes 0.31 W/(m K) of tunnelling, which was calculated again with the walls' scattering added to the modes' widths.", "Tunnelling isn't calculated again for the mean values without four-phonon scattering and with one isotope of each element, but is held at 0.30 W/(m K).", "By the fitted force constants, the lowest optical mode at Γ is 40 cm⁻¹, moving the atoms mostly along a, with 45% of its kinetic energy on V, 41% on F (18% on F1 and 14% on F3) and 14% on O; and the lowest mode of the waves that double the cell, at q = (0, 0, 1/2), is 25 cm⁻¹, with 44% of its kinetic energy on F (17% on F3 and 16% on F1), 42% on V and 14% on O. Under 40 cm⁻¹ the fit can be off by tens of cm⁻¹, and can hide a weak instability. A mode can be low because its atoms are heavy, so these shares needn't show which atom is held most loosely.", "A separate calculation of its harmonic spectrum, by frozen waves, found no imaginary mode at its own wavevectors.", "The remaining notes are on the crystal's structure and ground state.", "The crystal lies 33 meV per atom above another structure of this formula, one from our own calculations in space group P2_1/c too but with its atoms arranged differently."]}, "run_times": {"this_property": ["Drawing of randomly displaced supercells: 2 s on 4 vCPUs (AMD EPYC).", "r²SCAN+rVV10 single point, 64 runs: from 5 s (60 atoms, 2×2×2 k-mesh) to 32 s (80 atoms, 4 k-points) on 16 vCPUs, summing to 12 min.", "r²SCAN+rVV10 single point, 10 runs: from 8 s (60 atoms, 4 k-points) to 9 s (80 atoms, 2 k-points) on 4 vCPUs (AMD EPYC), summing to 87 s.", "r²SCAN DFPT permittivity and Born charges with their ground state (20 atoms, 40 k-points, further k-points of its own for the field's response): 17 s on 16 vCPUs (AMD EPYC).", "phono3py and FourPhonon, phonon Boltzmann transport with three-phonon scattering and randomly sampled four-phonon processes, after a fit of force constants to given forces (20 atoms, 363 three-phonon q-points): 6.3 min on 16 vCPUs (AMD EPYC).", "Together these used 5.1 vCPU-hours."]}}